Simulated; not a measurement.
{"material": "amorphous SiO₂/largely crystalline HfO₂ with an oxide layer of 50% La and 50% Ta", "family": "dipole layers between amorphous silica and largely crystalline hafnia", "design": {"dopant": "La", "codopant": "Ta", "share": 50}, "added_cations_1e14_per_cm2": {"La": 3.63, "Ta": 3.63}, "method": "Learned potentials made this structure. NEP89 quenched the two films, and PET-MAD relaxed them, and then, with every mass set to 25 u, melted the middle of the stack at 5000 K, held it at 3200 K for 4.5 ps, cooled it to 1400 K in 9 ps and then to 100 K, and relaxed it. r²SCAN at 500 eV (PAW, Γ point, dipole correction) then relaxed it for up to 12 steps, towards 0.12 eV/Å. Atoms tagged 0 stayed where the potentials put them, and those tagged 2 moved as one body. The undoped stacks' and crystalline oxides' values were calculated beforehand in the DFT code, with the same PAW files. A threshold shift is the vacuum step of a blank, which is the same stack with a layer of HfO₂, less this stack's.", "check_against_measurements": "This method missed its check: for six elements, differences between mean shifts were 0.32 V off, where 0.25 was allowed and predicting no change gives 0.44. That supports a large change's direction, and not its size. The other quantities are unchecked.", "limits": "There is no silicon channel, gate metal or fixed charge, and the layer was put at the interface by hand. The potentials have no explicit long-range electrostatics. PET-MAD's energies favour large dipoles more than r²SCAN's do, so it probably exaggerates differences between layers. The slab's free faces can set its gap. The melt's height is fixed by an assumed volume for each oxide, which the added thickness mostly repeats.", "note": "This is one small glass. Its step scatters from glass to glass by 0.6 to 1.2 V, depending on the layer, so only the mean of many is a prediction. A state's shares are as the DFT code divides it among the atoms, and another division would give other shares.", "zero_of_the_shifts": "The blank only adds HfO₂ to HfO₂, which should shift nothing, yet its vacuum step lies 0.26 ± 0.05 V from that of the stack with no layer, for an unknown cause. So the zero of these shifts is unsure by about that much, and those from the blank were mostly more negative than the measured ones.", "threshold_shift_of_all_cells_V": {"mean": -0.384, "standard_error": 0.066, "cells": 128, "mean_from_the_stack_with_no_layer": -0.119}, "r2SCAN": {"vacuum_step_hafnia_less_silica_eV": -1.933, "slab_gap_eV": 3.836, "highest_filled_state_shares": {"Si": 0.05, "O": 0.95, "Hf": 0.0, "Ta": 0.0, "La": 0.0}, "lowest_empty_state_shares": {"Si": 0.01, "O": 0.4, "Hf": 0.1, "Ta": 0.42, "La": 0.07}, "threshold_shift_V": -0.042, "largest_force_left_eV_per_angstrom": 0.084, "dopants": {"La": {"effective_coordination_number": 5.44, "oxygen_bond_angstrom": 2.47, "share_of_its_oxygens_on_Si": 0.3, "share_of_its_oxygens_on_Hf": 0.43}, "Ta": {"effective_coordination_number": 5.12, "oxygen_bond_angstrom": 1.943, "share_of_its_oxygens_on_Si": 0.15, "share_of_its_oxygens_on_Hf": 0.5}}, "Si_O_Si_bridges": 46, "oxygens_on_one_Si": 5, "O_O_bonds": 0}, "structure_from_the_learned_potentials": {"cell_angstrom": [10.5, 10.5, 30.0], "elements": "Si Si O O O Si O Si Si O O Si O O Si O O O O O O Si O O Si Si Si Si O O O Si O O O O Si O Si O O O O O Si O O O Si O O Si O Si O O Si O O O Si O Si O O O O O Si O Si O O O O Hf O Hf O Hf O O Hf O Hf Hf O O Hf O O O Hf O Hf O Hf O O O Hf O Hf O Hf Hf O Hf O O O O O O O O O O O O Hf O O O O Hf Hf O O Hf O O O Hf Hf Hf O Hf O O Hf O O O O O O O O Ta O O O O La O O Ta La O La O La O Ta O Ta O", "tags": "011011000100011110110110101111011001110111111100100100111010000011000100212111112222122221121212211111221112212111212121221212121222212221112211111111111111111111111111", "positions_angstrom": [[5.265, 9.789, 6.441], [7.712, 5.633, 9.492], [1.341, 4.779, 14.532], [4.364, 3.748, 6.846], [8.753, 5.085, 10.59], [7.758, 4.621, 13.96], [2.082, 4.79, 7.497], [4.171, 7.804, 8.455], [0.012, 1.104, 7.168], [3.341, 9.203, 12.12], [4.382, 6.175, 8.174], [0.307, 8.926, 6.177], [2.952, 1.602, 7.651], [9.336, 0.78, 12.898], [9.658, 7.896, 11.456], [10.226, 2.698, 14.396], [6.864, 5.59, 12.978], [5.263, 8.869, 7.819], [7.853, 3.072, 13.452], [10.492, 9.005, 12.245], [6.665, 4.502, 8.967], [4.148, 7.897, 11.618], [1.799, 2.899, 9.388], [0.81, 10.486, 6.28], [0.186, 10.351, 13.104], [8.231, 9.89, 6.414], [0.107, 4.164, 13.689], [6.917, 6.888, 11.977], [3.501, 3.931, 12.428], [1.501, 0.579, 12.461], [0.596, 0.721, 8.666], [4.624, 2.707, 12.426], [9.307, 5.136, 14.179], [3.448, 6.298, 5.806], [4.139, 8.991, 5.515], [8.26, 7.712, 12.34], [2.871, 0.21, 11.698], [5.795, 3.06, 11.337], [2.056, 1.378, 8.984], [1.725, 5.096, 10.578], [9.239, 8.387, 9.981], [3.621, 1.979, 18.876], [6.72, 6.591, 10.42], [4.965, 2.727, 14.039], [10.498, 5.023, 10.667], [4.008, 1.272, 12.111], [1.498, 8.148, 5.386], [10.365, 4.466, 8.973], [8.853, 1.884, 13.982], [6.758, 9.815, 5.755], [2.825, 8.132, 7.596], [5.548, 3.627, 9.794], [8.307, 6.558, 8.266], [2.994, 7.885, 5.989], [4.181, 8.059, 10.024], [2.732, 0.411, 10.092], [3.166, 5.007, 11.186], [8.932, 0.849, 6.805], [0.045, 6.59, 11.299], [9.318, 9.075, 5.488], [3.603, 5.219, 7.066], [0.397, 2.699, 7.058], [4.455, 2.186, 7.453], [5.073, 0.924, 6.616], [4.218, 4.524, 10.048], [0.054, 4.052, 12.083], [5.297, 2.321, 8.852], [10.45, 8.149, 7.595], [1.056, 3.74, 8.166], [5.644, 7.882, 12.365], [9.045, 8.014, 8.425], [8.076, 9.159, 7.847], [2.073, 5.675, 24.554], [5.297, 8.54, 17.135], [9.069, 5.675, 24.551], [9.066, 8.598, 19.18], [5.602, 7.128, 20.614], [3.892, 5.89, 20.503], [9.036, 7.102, 20.637], [7.317, 0.795, 20.491], [9.062, 2.865, 24.61], [2.068, 0.424, 24.56], [0.32, 1.716, 24.188], [0.324, 0.463, 22.605], [9.326, 3.23, 18.82], [9.075, 9.554, 23.091], [9.074, 0.426, 24.562], [0.319, 3.189, 22.802], [3.821, 6.964, 24.187], [6.079, 0.477, 16.73], [3.799, 9.738, 19.134], [5.57, 8.114, 24.614], [7.27, 5.864, 20.439], [5.566, 0.424, 24.547], [2.056, 8.54, 19.294], [7.328, 0.457, 22.604], [2.072, 4.302, 23.083], [9.054, 4.545, 20.667], [0.416, 9.85, 18.978], [2.098, 1.843, 20.918], [5.379, 3.174, 18.773], [5.617, 9.862, 20.94], [9.066, 4.3, 23.085], [7.307, 5.711, 22.605], [0.246, 5.943, 20.416], [3.839, 0.7, 20.505], [8.997, 9.688, 17.188], [5.564, 4.304, 23.087], [2.073, 2.867, 24.611], [3.803, 7.258, 18.863], [2.071, 8.117, 24.613], [5.095, 2.996, 16.758], [0.207, 7.305, 18.716], [7.367, 2.048, 18.591], [7.325, 8.435, 22.802], [9.101, 1.842, 20.45], [5.566, 5.672, 24.565], [9.097, 9.808, 20.875], [3.809, 0.455, 22.599], [0.606, 2.066, 18.897], [5.572, 9.546, 23.084], [5.563, 2.865, 24.611], [2.063, 4.58, 20.995], [3.822, 8.431, 22.794], [7.282, 9.921, 18.978], [3.816, 1.715, 24.181], [2.154, 3.272, 19.466], [3.818, 3.179, 22.786], [5.56, 4.609, 20.979], [7.32, 6.964, 24.189], [0.324, 8.435, 22.792], [0.325, 5.712, 22.6], [7.313, 3.185, 22.792], [0.361, 0.719, 20.518], [0.324, 6.968, 24.183], [2.072, 9.553, 23.085], [3.825, 5.708, 22.603], [5.572, 8.61, 19.207], [5.594, 1.873, 20.438], [2.016, 7.037, 20.629], [7.316, 1.718, 24.183], [9.076, 8.114, 24.614], [0.562, 4.59, 18.832], [2.221, 8.572, 17.127], [2.613, 5.817, 16.664], [8.0, 7.119, 16.093], [0.407, 10.07, 14.668], [8.931, 4.77, 17.365], [6.947, 4.676, 15.357], [4.817, 1.381, 15.556], [2.032, 9.804, 20.955], [3.801, 4.498, 19.036], [8.076, 1.064, 15.167], [6.867, 4.671, 18.794], [0.262, 5.97, 16.528], [3.063, 1.138, 15.96], [7.375, 7.242, 18.719], [7.953, 0.743, 17.111], [3.973, 4.815, 15.018], [5.164, 10.474, 14.359], [0.936, 0.338, 16.653], [9.426, 1.942, 17.173], [6.254, 8.685, 14.962], [3.556, 6.423, 11.947], [3.728, 7.406, 16.815], [5.301, 5.924, 16.906], [7.201, 5.742, 17.012], [4.232, 7.306, 14.982]]}, "structure_after_r2SCAN": {"cell_angstrom": [10.5, 10.5, 30.0], "elements": "Si Si O O O Si O Si Si O O Si O O Si O O O O O O Si O O Si Si Si Si O O O Si O O O O Si O Si O O O O O Si O O O Si O O Si O Si O O Si O O O Si O Si O O O O O Si O Si O O O O Hf O Hf O Hf O O Hf O Hf Hf O O Hf O O O Hf O Hf O Hf O O O Hf O Hf O Hf Hf O Hf O O O O O O O O O O O O Hf O O O O Hf Hf O O Hf O O O Hf Hf Hf O Hf O O Hf O O O O O O O O Ta O O O O La O O Ta La O La O La O Ta O Ta O", "tags": "011011000100011110110110101111011001110111111100100100111010000011000100212111112222122221121212211111221112212111212121221212121222212221112211111111111111111111111111", "positions_angstrom": [[5.265, 9.789, 6.441], [7.699, 5.647, 9.475], [1.326, 4.866, 14.398], [4.364, 3.748, 6.846], [8.748, 5.131, 10.571], [7.774, 4.718, 13.772], [2.082, 4.79, 7.497], [4.171, 7.804, 8.455], [0.012, 1.104, 7.168], [3.319, 9.265, 12.115], [4.382, 6.175, 8.174], [0.307, 8.926, 6.177], [2.952, 1.602, 7.651], [9.29, 0.876, 12.659], [9.657, 7.922, 11.444], [10.204, 2.744, 14.229], [6.811, 5.676, 12.853], [5.263, 8.869, 7.819], [7.851, 3.185, 13.229], [10.511, 9.055, 12.166], [6.665, 4.502, 8.967], [4.116, 7.956, 11.613], [1.8, 2.903, 9.394], [0.81, 10.486, 6.28], [0.135, 10.452, 12.944], [8.231, 9.89, 6.414], [0.12, 4.216, 13.544], [6.901, 6.99, 11.891], [3.358, 3.963, 12.284], [1.472, 0.673, 12.356], [0.596, 0.721, 8.666], [4.552, 2.817, 12.345], [9.328, 5.225, 13.935], [3.448, 6.298, 5.806], [4.139, 8.991, 5.515], [8.232, 7.814, 12.298], [2.87, 0.271, 11.666], [5.762, 3.134, 11.304], [2.056, 1.378, 8.984], [1.724, 5.275, 10.433], [9.252, 8.384, 9.966], [3.647, 2.442, 18.58], [6.712, 6.659, 10.345], [4.958, 3.037, 13.91], [10.501, 5.067, 10.612], [3.986, 1.352, 12.094], [1.498, 8.148, 5.386], [10.365, 4.466, 8.973], [8.814, 1.976, 13.753], [6.758, 9.815, 5.755], [2.825, 8.132, 7.596], [5.528, 3.651, 9.758], [8.307, 6.558, 8.266], [2.994, 7.885, 5.989], [4.123, 8.069, 10.018], [2.771, 0.413, 10.059], [3.134, 5.077, 11.078], [8.932, 0.849, 6.805], [0.007, 6.59, 11.375], [9.318, 9.075, 5.488], [3.603, 5.219, 7.066], [0.397, 2.699, 7.058], [4.455, 2.186, 7.453], [5.073, 0.924, 6.616], [4.198, 4.557, 9.974], [0.141, 4.031, 11.946], [5.297, 2.321, 8.852], [10.45, 8.149, 7.595], [1.056, 3.74, 8.166], [5.65, 8.008, 12.263], [9.045, 8.014, 8.425], [8.076, 9.159, 7.847], [2.08, 6.137, 24.195], [5.337, 8.991, 16.768], [9.076, 6.137, 24.191], [9.082, 9.049, 18.845], [5.603, 7.591, 20.27], [3.887, 6.368, 20.132], [9.056, 7.549, 20.308], [7.319, 1.297, 20.181], [9.069, 3.328, 24.251], [2.075, 0.887, 24.201], [0.327, 2.179, 23.829], [0.331, 0.925, 22.245], [9.341, 3.672, 18.506], [9.082, 10.016, 22.731], [9.081, 0.888, 24.202], [0.326, 3.651, 22.442], [3.828, 7.427, 23.827], [5.98, 1.049, 16.692], [3.82, 10.203, 18.771], [5.577, 8.577, 24.254], [7.281, 6.362, 20.079], [5.573, 0.886, 24.187], [2.086, 9.004, 18.918], [7.336, 0.92, 22.244], [2.079, 4.764, 22.723], [9.045, 4.998, 20.294], [0.443, 10.308, 18.634], [2.089, 2.305, 20.578], [5.383, 3.66, 18.539], [5.631, 10.314, 20.585], [9.073, 4.762, 22.725], [7.314, 6.173, 22.245], [0.266, 6.397, 20.049], [3.842, 1.146, 20.157], [8.971, 10.076, 16.931], [5.571, 4.767, 22.727], [2.08, 3.329, 24.252], [3.838, 7.719, 18.49], [2.078, 8.579, 24.253], [4.994, 3.524, 16.516], [0.211, 7.76, 18.366], [7.366, 2.589, 18.362], [7.332, 8.897, 22.442], [9.137, 2.298, 20.145], [5.573, 6.135, 24.205], [9.109, 10.264, 20.532], [3.816, 0.918, 22.24], [0.609, 2.518, 18.534], [5.578, 10.008, 22.724], [5.57, 3.327, 24.252], [2.058, 5.04, 20.644], [3.829, 8.894, 22.434], [7.294, 10.444, 18.656], [3.823, 2.178, 23.821], [2.159, 3.726, 19.124], [3.825, 3.641, 22.426], [5.565, 5.048, 20.607], [7.327, 7.426, 23.829], [0.331, 8.897, 22.432], [0.332, 6.174, 22.24], [7.32, 3.647, 22.432], [0.378, 1.173, 20.166], [0.331, 7.431, 23.823], [2.079, 10.015, 22.725], [3.832, 6.17, 22.243], [5.583, 9.064, 18.846], [5.58, 2.336, 20.177], [2.031, 7.499, 20.255], [7.323, 2.181, 23.823], [9.083, 8.577, 24.254], [0.592, 5.045, 18.484], [2.251, 9.084, 16.776], [2.579, 6.334, 16.301], [7.989, 7.469, 15.688], [0.263, 10.211, 14.513], [8.942, 5.229, 17.122], [7.074, 4.798, 15.221], [4.699, 1.829, 15.479], [2.056, 10.257, 20.597], [3.779, 4.979, 18.692], [7.988, 1.175, 14.92], [6.779, 5.229, 18.431], [0.228, 6.382, 16.197], [2.906, 1.696, 15.761], [7.389, 7.76, 18.385], [7.883, 1.125, 16.91], [3.854, 5.208, 14.703], [5.079, 10.87, 14.341], [0.824, 0.797, 16.341], [9.324, 2.348, 16.864], [6.348, 9.134, 14.623], [3.589, 6.442, 11.953], [3.73, 7.914, 16.405], [5.301, 6.389, 16.41], [7.17, 6.118, 16.635], [4.156, 7.805, 14.595]]}, "run_times": ["melt and quench of 2 cells with the learned potential PET-MAD, 64 runs (168 atoms): 2,310 to 6,753 s each on 4 vCPUs (AMD EPYC, Intel Xeon).", "r²SCAN relaxation, 128 runs (168 atoms): 128 to 709 s each on 16 vCPUs (AMD EPYC, Intel Xeon).", "HSE06 single point, 4 runs (168 atoms): 451 to 754 s each on 16 vCPUs (AMD EPYC)."]}